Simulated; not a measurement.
{"formula": "Y6CoGa2", "space_group": "P-62m", "property": "orbital make-up of the electronic states", "method": {"name": "r²SCAN, with Löwdin's projections of the states", "program": "our DFT code", "known_error": "In our tests on 61 crystals, our DFT code and VASP agreed within 0.05 eV on a centre and 1 point on a share nine times in ten, but another choice of orbitals often changes a share by 10 to 60% of itself, and typically moves a centre by 0.1 eV, or by 0.3 for an early metal's d and 0.7 for a metal's p."}, "notes": ["Our DFT code projects the states on free atoms' orbitals, made orthogonal by Löwdin's method, and our own script averages over energy, so counts and shares are approximate.", "A shell's centre is the mean energy of the middle 80% of its filled states, over all its element's atoms, and its marks are the means around their 10% and 90% points. Its count includes its share of the bonds, so a formally empty shell has one too.", "Energies are from the Fermi level, and states are counted down to −12 eV, or −17 for Y 4d, Ga 4s and Ga 4p. A shell may have gaps between its marks, so its centre is a mean and needn't be a level. Weight in a distant band can pull a mark far out, and the centre too.", "Densities of states are of both spins, and are converged to about 5%, except beside narrow peaks and in dips. Those at the Fermi level are averaged over about 0.1 eV, so beside a steep edge they take in its tail.", "The rest of the states lies in shells that aren't named, such as most elements' outer s, or in no orbital, as between the atoms. Most metals' empty p shells aren't projected on, so their neighbours' counts and shares take in part of that weight.", "The d shell of Y is wide enough to take in part of the neighbours' states, so its weight in the filled states and at the Fermi level can be too high.", "The remaining notes are on the crystal's structure and ground state.", "r²SCAN puts the magnetic metals Cr, Fe and Co too low in energy beside many of their compounds, so one that has been made can seem unstable, most of all where that element is among its competing phases.", "r²SCAN can give a metal moments that are too large, or that the real one lacks, and can choose the wrong order."], "structure": {"cell": {"a": 8.356, "c": 3.83}, "sites": [["Y", "3f", 0.41, 0, 0], ["Y", "3g", 0.7593, 0, 0.5], ["Co", "1a", 0, 0, 0], ["Ga", "2d", "1/3", "2/3", 0.5]], "relaxed_in": "r²SCAN", "starting_structure": "a calculated one from the Alexandria database"}, "values": {"filled_shells": {"Y 4d": {"electrons_per_atom": 2.0, "centre_eV": -1.36, "lower_mark_eV": -3.7, "upper_mark_eV": -0.2}, "Co 3d": {"electrons_per_atom": 7.9, "centre_eV": -1.8, "lower_mark_eV": -2.4, "upper_mark_eV": -0.8}, "Ga 4s": {"electrons_per_atom": 1.2, "centre_eV": -6.03, "lower_mark_eV": -6.8, "upper_mark_eV": -3.9}, "Ga 4p": {"electrons_per_atom": 2.5, "centre_eV": -1.47, "lower_mark_eV": -3.1, "upper_mark_eV": -0.4}}, "states_at_the_fermi_level_per_eV_per_atom": 0.86, "mean_states_per_eV_per_atom_in_ranges_from_the_fermi_level": {"−1.5 to 0 eV": 1.02, "−0.3 to 0 eV": 0.91, "0 to 0.3 eV": 0.94, "0 to 1.5 eV": 0.96}, "shares_at_the_fermi_level_percent": {"Y 4d": 61, "Ga 4p": 15, "Co 3d": 13, "Ga 4s": 1, "the rest": 11}, "states_at_the_fermi_level_per_eV_per_atom_of_its_element": {"Y 4d": 0.78, "Co 3d": 0.97, "Ga 4s": 0.035, "Ga 4p": 0.57}}, "ground_state": {"method": "r²SCAN", "program": "our DFT code", "energy_above_hull_meV_per_atom": 70, "magnetic_order": "ferrimagnetic"}, "notes_on_the_results": {"notes": ["Within 1.5 eV of the Fermi level the density of states, per eV and atom and averaged over about 0.1 eV, is highest (1.29) at −0.75 eV. Within 1.5 eV of the Fermi level it is lowest (0.72) at the upper end of that range.", "The remaining notes are on the crystal's structure and ground state.", "The search of magnetic orders also led to another form, with space group Pmc2_1 and 25.87 Å³ per atom, which is 3 meV per atom lower."]}, "run_times": {"this_property": ["Our DFT code, r²SCAN single point with density of states, 3 runs (9 atoms, 1,377-point k-mesh for the density of states, spin-polarised): from 93 s (225 k-points) to 5.3 min (896 k-points) on 16 vCPUs (Intel Xeon), summing to 8.6 min."]}}